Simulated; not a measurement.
{"formula": "C10H11N3O5", "space_group": "P-1", "property": "electric field gradients and quadrupole couplings", "method": {"name": "r²SCAN+rVV10", "program": "dft", "known_error": "In our tests on 74 crystals, 83 quadrupole couplings of various elements lay typically 10% from the measured ones, and within 25% four times in five, though small ones can be far off."}, "notes": ["The gradients are for atoms at rest. Vzz is the tensor's principal value of largest size. A coupling is the size of eQVzz/h, for the isotope's tabulated quadrupole moment Q (Stone, IAEA, INDC(NDS)-0833, 2021). A site's number counts its element's sites in the structure's order.", "Our tests had no ²H, and no ¹⁴N in a molecule. Where water or a CH₃, NH₃ or NH₄ group turns, a measured coupling is an average, and can be far smaller.", "The remaining notes are on the crystal's structure and ground state.", "In a crystal of molecules, the gap in r²SCAN+rVV10 was typically 35 to 45% narrower than by G₀W₀ in our tests."], "caution": "Some of these results are doubtful; see the notes after them.", "structure": {"cell": {"a": 6.657, "b": 8.106, "c": 10.554, "alpha": 83.36, "beta": 77.17, "gamma": 70.43}, "sites": [["C", "2i", 0.0379, 0.3115, 0.2433], ["C", "2i", 0.1336, 0.1506, 0.1622], ["C", "2i", 0.1685, 0.1702, 0.0271], ["C", "2i", 0.1702, 0.4386, 0.2047], ["C", "2i", 0.1912, 0.9819, 0.2204], ["C", "2i", 0.1993, 0.5879, 0.7701], ["C", "2i", 0.1922, 0.6485, 0.5545], ["C", "2i", 0.2553, 0.0205, 0.9551], ["C", "2i", 0.2828, 0.8346, 0.1458], ["C", "2i", 0.3138, 0.8517, 0.0114], ["H", "2i", 0.0939, 0.5536, 0.2635], ["H", "2i", 0.1396, 0.2383, 0.429], ["H", "2i", 0.1314, 0.298, 0.9775], ["H", "2i", 0.1651, 0.9641, 0.3255], ["H", "2i", 0.181, 0.4792, 0.102], ["H", "2i", 0.3339, 0.374, 0.2238], ["H", "2i", 0.3319, 0.706, 0.1931], ["H", "2i", 0.3643, 0.188, 0.5856], ["H", "2i", 0.3809, 0.7386, 0.952], ["H", "2i", 0.4811, 0.4947, 0.6212], ["H", "2i", 0.5122, 0.1354, 0.4486], ["O", "2i", 0.2611, 0.1908, 0.7644], ["O", "2i", 0.2639, 0.5345, 0.8709], ["O", "2i", 0.2579, 0.6455, 0.4361], ["O", "2i", 0.3515, 0.9102, 0.7503], ["O", "2i", 0.3729, 0.2086, 0.4923], ["N", "2i", 0.0109, 0.2686, 0.3822], ["N", "2i", 0.2909, 0.0417, 0.8145], ["N", "2i", 0.3186, 0.5675, 0.6469]], "relaxed_in": "r²SCAN+rVV10", "starting_structure": "a measured one from the Crystallography Open Database"}, "values": {"sites": {"C1": {"Vzz_1e21_V_per_m2": 2.19, "asymmetry": 0.2}, "C2": {"Vzz_1e21_V_per_m2": 2.52, "asymmetry": 0.47}, "C3": {"Vzz_1e21_V_per_m2": 3.26, "asymmetry": 0.32}, "C4": {"Vzz_1e21_V_per_m2": 1.56, "asymmetry": 0.17}, "C5": {"Vzz_1e21_V_per_m2": 3.67, "asymmetry": 0.13}, "C6": {"Vzz_1e21_V_per_m2": 3.63, "asymmetry": 0.52}, "C7": {"Vzz_1e21_V_per_m2": 2.66, "asymmetry": 0.57}, "C8": {"Vzz_1e21_V_per_m2": -3.1, "asymmetry": 0.83}, "C9": {"Vzz_1e21_V_per_m2": 3.3, "asymmetry": 0.13}, "C10": {"Vzz_1e21_V_per_m2": 3.5, "asymmetry": 0.32}, "H1": {"Vzz_1e21_V_per_m2": 2.75, "asymmetry": 0.07, "isotope": "2H", "quadrupole_coupling_size_MHz": 0.19, "highest_NQR_line_MHz": 0.146}, "H2": {"Vzz_1e21_V_per_m2": 2.77, "asymmetry": 0.21, "isotope": "2H", "quadrupole_coupling_size_MHz": 0.191, "highest_NQR_line_MHz": 0.153}, "H3": {"Vzz_1e21_V_per_m2": 2.8, "asymmetry": 0.06, "isotope": "2H", "quadrupole_coupling_size_MHz": 0.193, "highest_NQR_line_MHz": 0.148}, "H4": {"Vzz_1e21_V_per_m2": 2.84, "asymmetry": 0.03, "isotope": "2H", "quadrupole_coupling_size_MHz": 0.196, "highest_NQR_line_MHz": 0.148}, "H5": {"Vzz_1e21_V_per_m2": 2.71, "asymmetry": 0.04, "isotope": "2H", "quadrupole_coupling_size_MHz": 0.187, "highest_NQR_line_MHz": 0.142}, "H6": {"Vzz_1e21_V_per_m2": 2.76, "asymmetry": 0.04, "isotope": "2H", "quadrupole_coupling_size_MHz": 0.191, "highest_NQR_line_MHz": 0.145}, "H7": {"Vzz_1e21_V_per_m2": 2.89, "asymmetry": 0.05, "isotope": "2H", "quadrupole_coupling_size_MHz": 0.2, "highest_NQR_line_MHz": 0.152}, "H8": {"Vzz_1e21_V_per_m2": 3.83, "asymmetry": 0.12, "isotope": "2H", "quadrupole_coupling_size_MHz": 0.264, "highest_NQR_line_MHz": 0.206}, "H9": {"Vzz_1e21_V_per_m2": 2.83, "asymmetry": 0.05, "isotope": "2H", "quadrupole_coupling_size_MHz": 0.195, "highest_NQR_line_MHz": 0.149}, "H10": {"Vzz_1e21_V_per_m2": 2.57, "asymmetry": 0.21, "isotope": "2H", "quadrupole_coupling_size_MHz": 0.178, "highest_NQR_line_MHz": 0.142}, "H11": {"Vzz_1e21_V_per_m2": 4.26, "asymmetry": 0.1, "isotope": "2H", "quadrupole_coupling_size_MHz": 0.295, "highest_NQR_line_MHz": 0.228}, "O1": {"Vzz_1e21_V_per_m2": -21.2, "asymmetry": 0.76, "isotope": "17O", "quadrupole_coupling_size_MHz": 13.1, "highest_NQR_line_MHz": 3.62}, "O2": {"Vzz_1e21_V_per_m2": -14.2, "asymmetry": 0.16, "isotope": "17O", "quadrupole_coupling_size_MHz": 8.79, "highest_NQR_line_MHz": 2.62}, "O3": {"Vzz_1e21_V_per_m2": -12.4, "asymmetry": 0.7, "isotope": "17O", "quadrupole_coupling_size_MHz": 7.66, "highest_NQR_line_MHz": 2.13}, "O4": {"Vzz_1e21_V_per_m2": -21.6, "asymmetry": 0.73, "isotope": "17O", "quadrupole_coupling_size_MHz": 13.4, "highest_NQR_line_MHz": 3.7}, "O5": {"Vzz_1e21_V_per_m2": -14.7, "asymmetry": 0.82, "isotope": "17O", "quadrupole_coupling_size_MHz": 9.12, "highest_NQR_line_MHz": 2.48}, "N1": {"Vzz_1e21_V_per_m2": -8.36, "asymmetry": 0.37, "Vzz_axis": "at 79° to the line to its nearest atom, an H", "isotope": "14N", "quadrupole_coupling_size_MHz": 4.13, "highest_NQR_line_MHz": 3.48}, "N2": {"Vzz_1e21_V_per_m2": -2.85, "asymmetry": 0.09, "Vzz_axis": "at 61° to its shortest bond (to O)", "isotope": "14N", "quadrupole_coupling_size_MHz": 1.41, "highest_NQR_line_MHz": 1.09}, "N3": {"Vzz_1e21_V_per_m2": -5.78, "asymmetry": 0.36, "Vzz_axis": "at 89° to the line to its nearest atom, an H", "isotope": "14N", "quadrupole_coupling_size_MHz": 2.86, "highest_NQR_line_MHz": 2.4}}}, "ground_state": {"method": "r²SCAN+rVV10", "program": "dft", "energy_above_hull_meV_per_atom": 273, "magnetic_order": "none"}, "notes_on_the_results": {"notes": ["By Löwdin's projections, N1's p orbital along the axis of Vzz holds 1.64 electrons, and the two across it 1.23 each on average; N2's p orbital along the axis of Vzz holds 1.14 electrons, and the two across it 1.05 each on average; N3's p orbital along the axis of Vzz holds 1.56 electrons, and the two across it 1.26 each on average. These counts move charge from anions to cations, so they compare only between sites with like neighbours, and to about 0.03 electron. In our tests such counts followed large changes of a gradient, but not always those of about 10%.", "Where the asymmetry is near 1, Vzz's sign and axis say little.", "The remaining notes are on the crystal's structure and ground state.", "Its volume ends 8% smaller than in the measured structure from which it began. The calculation leaves out thermal and zero-point expansion."]}, "run_times": {"this_property": ["r²SCAN+rVV10 single point with electric field gradients (58 atoms, 90 k-points): 34 s on 16 vCPUs (Intel Xeon).", "r²SCAN+rVV10 single point (58 atoms, 90 k-points): 42 s on 16 vCPUs (AMD EPYC).", "Together these used 20 vCPU-minutes."]}}